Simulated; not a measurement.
{"formula": "Sm2InGe2", "space_group": "P4/mbm", "property": "plasma frequency and Fermi velocity", "method": {"name": "r²SCAN", "program": "Our DFT code and BoltzTraP2 26.3.1", "known_error": "In our tests on 28 metals, its plasma frequencies missed the measured ones by 13% in the median and were mostly too high, most of all in the magnets Fe and FeSn, at 1.7 and 2.6 times the measured."}, "notes": ["BoltzTraP2 interpolated the bands from 576 irreducible k-points. The sums over the Fermi surface are at 300 K, without spin–orbit coupling. The plasma frequency is Drude's, unscreened. All electrons are taken to have one mean free path λ, which isn't calculated. Correlations that make electrons heavier are left out.", "The remaining notes are on the crystal's structure and ground state.", "Sm is calculated as trivalent, with its 4f electrons held in the core, so their moment and levels are left out. Its PAW file is pslibrary's, regenerated with an added f projector that was set by agreement with VASP."], "structure": {"cell": {"a": 7.458, "c": 4.288}, "sites": [["Sm", "4g", 0.1795, 0.6795, 0], ["In", "2b", 0, 0, 0.5], ["Ge", "4h", 0.3811, 0.8811, 0.5]], "relaxed_in": "r²SCAN", "starting_structure": "a measured one from the Crystallography Open Database"}, "values": {"plasma_frequency_eV": 3.48, "rms_fermi_velocity_1e5_m_per_s": 5.23, "resistivity_times_mean_free_path_1e-16_ohm_m2": 21.8, "lowest_plasma_frequency_eV": 3.15, "highest_plasma_frequency_eV": 4.07, "resistivity_times_mean_free_path_along_best_axis_1e-16_ohm_m2": 15.7, "resistivity_times_mean_free_path_along_worst_axis_1e-16_ohm_m2": 27.1}, "ground_state": {"method": "r²SCAN", "program": "our DFT code", "energy_above_hull_meV_per_atom": 0, "magnetic_order_without_4f_moments": "none"}, "notes_on_the_results": {"notes": ["The plasma frequency is 3.15 eV in the ab plane and 4.07 along c, with a root mean square of 3.48. On their own k-mesh, these sums have 0.41 states per eV and atom at the Fermi level.", "The resistivity times λ is 27.1 × 10⁻¹⁶ Ω m² in the ab plane and 15.7 along c, with a harmonic mean of 21.8."]}, "run_times": {"this_property": ["Our DFT code, r²SCAN single point with band energies (10 atoms, 180 k-points, bands at 42 k-points): 20 s on 4 vCPUs (AMD EPYC).", "Our DFT code, r²SCAN single point with band energies, 6 runs (10 atoms, 180 k-points): from 7 s (bands at 100 k-points) to 19 s (bands at 576 k-points) on 16 vCPUs (AMD EPYC), summing to 85 s.", "BoltzTraP2, band interpolation and Boltzmann transport, 4 runs (10 atoms): from 5 s (4 bands, 42 irreducible k-points) to 7 s (5 bands, 576 irreducible k-points) on 4 vCPUs (AMD EPYC), summing to 22 s.", "Together these used 25 vCPU-minutes."]}}